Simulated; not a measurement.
{"material": "YZn on Si(001)", "family": "metallic compounds on silicon and germanium", "design": {"semiconductor": "Si", "face": "(001)", "contact": "YZn"}, "name": "YZn on Si(001)", "semiconductor": "Si", "semiconductor_face": "(001)", "contact": "YZn", "contact_structure": "relaxed from COD 1541248", "contact_space_group": "Pm-3m", "spin": "none, so any magnetic order is left out", "terminating_element": null, "segregated_element": null, "method": "Periodic cells of alternating semiconductor and contact, each with two interfaces and its own orientation of the contact, which takes the strain. The learned potential PET-MAD chose each cell's endings and arrangement. Our DFT code then relaxed all but the semiconductor's middle in r²SCAN (PAW, 480 eV). A barrier joins r²SCAN's Fermi level to the bulk's HSE06 band edges through the electrostatic potential in that middle, with spin–orbit coupling in the valence edge. It and the interface energy are means of the cell's two interfaces. The interface energy is against the bulk semiconductor and the strained contact, whose strain energy is the learned potential's, at the chemical potentials given, which are in the middle of any range that is left free, and against the pure element for any added atoms. That with no reservoir has each cell at the potentials that favour it least, of those that the two crystals allow. A relaxation has settled once its forces are under 0.12 eV/Å and the next step promises under 0.03 eV, or once they are under 0.35 eV/Å and two steps have gained under 0.03 eV.", "check_against_measurements": {"summary": "This method failed its comparison with measurements on such contacts. Against published barriers of 12 compound contacts on Si and Ge, half of them sputtered nitrides and most with one reading, it was 0.30 eV off (root mean square). The difference between two contacts was 0.36 eV off, which is worse than the 0.26 eV of predicting none, and had the right sign in only 7 of 18 pairs that differ by 0.2 eV or more. Three of the nitrides, including the worst miss, had an amorphous layer at the interface, which the calculation lacks, but it fails without them too. SiGe and interface energies are unchecked. So these values are this method's, and aren't known to be a real contact's.", "properties": {}}, "notes": ["every interface is clean and at 0 K; the search lets the outer 3 to 4 Å of each crystal mix, which for a reactive metal can take up most or all of the contact, as that may be only 11 Å thick", "the search is short and can miss the lowest arrangement, and the barriers have no image lowering or band bending", "the k-mesh is shifted to leave out the zone's centre, so states at a band's very edge aren't sampled; a negative barrier means that the Fermi level lies in the band, and its size is rough", "VASP supplied the band edges' small steps from the k-mesh to the true extrema, and the spin–orbit shift"], "caution": "Some of these results are doubtful; see the notes after them.", "electron_barrier_eV": 0.14, "hole_barrier_eV": 0.98, "hse06_band_gap_eV": 1.12, "interface_energy_J_per_m2": -0.29, "interface_energy_with_no_reservoir_J_per_m2": -0.02, "values_are": "means over the cells", "cells_without_a_result": 0, "barrier_standard_error_eV": 0.12, "barrier_standard_error_is": "from the difference between a cell's two interfaces", "chemical_potentials_against_the_elements_eV": {"Si": 0.0, "Y": -0.41, "Zn": -0.41}, "cells": [{"contact_face": "(110)", "contact_strains_percent": [2.3, -3.5], "area_angstrom2": 88.8, "formula": "Si96Y32Zn28", "electron_barrier_eV": 0.12, "hole_barrier_eV": 1.0, "interface_energy_J_per_m2": -0.27, "rough_electron_barriers_at_the_semiconductors_upper_and_lower_faces_from_the_field_in_its_middle_eV": [0.0, 0.24], "k_mesh": [4, 4, 1], "largest_force_eV_per_angstrom": 0.093, "relaxation_settled": true, "thickest_mixed_layer_angstrom": 4.3, "contact_atoms": 60, "contact_atoms_over_3.6_angstrom_from_the_semiconductors": 26, "structure_from_the_learned_potential": {"lattice_angstrom": [[3.846, 7.693, 0.0], [-7.693, 7.693, 0.0], [0.464, -1.897, 36.38]], "species": ["Y", "Zn", "Y", "Zn", "Zn", "Y", "Y", "Y", "Zn", "Zn", "Zn", "Zn", "Zn", "Zn", "Si", "Zn", "Si", "Y", "Y", "Y", "Y", "Y", "Y", "Si", "Si", "Si", "Si", "Si", "Si", "Si", "Si", "Si", "Si", "Si", "Si", "Si", "Si", "Si", "Si", "Si", "Si", "Si", "Si", "Si", "Si", "Si", "Si", "Si", "Si", "Si", "Si", "Si", "Si", "Si", "Si", "Si", "Si", "Si", "Si", "Si", "Si", "Si", "Si", "Si", "Si", "Si", "Si", "Si", "Si", "Si", "Si", "Si", "Si", "Si", "Si", "Si", "Si", "Si", "Si", "Si", "Si", "Si", "Si", "Si", "Si", "Si", "Si", "Si", "Si", "Si", "Si", "Si", "Si", "Si", "Si", "Si", "Si", "Si", "Si", "Si", "Si", "Si", "Si", "Si", "Si", "Si", "Y", "Si", "Si", "Si", "Si", "Si", "Si", "Si", "Zn", "Si", "Y", "Y", "Y", "Y", "Y", "Y", "Si", "Si", "Zn", "Zn", "Si", "Y", "Zn", "Y", "Zn", "Zn", "Zn", "Zn", "Y", "Y", "Y", "Zn", "Y", "Zn", "Y", "Zn", "Y", "Zn", "Y", "Zn", "Y", "Zn", "Y", "Zn", "Y", "Zn", "Y", "Zn", "Y", "Zn"], "cartesian_positions_angstrom": [[-2.589, 5.178, -15.03], [-2.316, 9.143, -14.96], [0.085, 7.456, -14.902], [1.679, 9.96, -14.162], [-5.295, 6.868, -15.258], [3.462, 7.761, -14.831], [-5.375, 9.847, -14.682], [-2.61, 11.986, -14.601], [-0.07, 3.866, -14.319], [2.098, 5.307, -13.982], [-3.551, 7.511, -13.683], [-0.565, 10.19, -13.111], [-3.604, 13.518, -12.483], [-0.149, 5.748, -12.667], [-3.382, 9.781, -12.669], [-4.437, 5.37, -12.656], [0.025, 1.957, -12.6], [-2.048, 3.82, -11.42], [1.862, 7.715, -11.555], [-5.677, 11.475, -11.35], [-5.656, 7.886, -11.435], [-1.906, 7.724, -11.228], [-2.06, 11.455, -10.724], [0.022, 9.577, -10.264], [-3.881, 13.574, -10.116], [-0.012, 5.692, -10.248], [-3.9, 5.881, -10.209], [-0.013, 1.917, -10.181], [-5.638, 9.642, -8.989], [1.889, 9.6, -8.867], [1.866, 5.803, -8.807], [-1.936, 5.729, -8.832], [-1.88, 9.514, -8.801], [-5.774, 5.86, -8.736], [-5.772, 11.51, -7.532], [-5.765, 7.809, -7.476], [-1.919, 11.508, -7.487], [1.91, 7.713, -7.456], [-1.922, 3.814, -7.482], [-1.903, 7.645, -7.443], [3.848, 7.706, -6.12], [0.012, 3.84, -6.139], [0.008, 7.688, -6.096], [0.004, 11.539, -6.126], [-3.846, 7.699, -6.115], [-3.859, 11.533, -6.14], [0.0, 1.923, -4.76], [0.0, 5.77, -4.76], [0.0, 9.616, -4.76], [-3.846, 5.77, -4.76], [-3.846, 9.616, -4.76], [-3.846, 13.462, -4.76], [-1.923, 13.462, -3.4], [-5.77, 9.616, -3.4], [1.923, 5.77, -3.4], [1.923, 9.616, -3.4], [-1.923, 5.77, -3.4], [-1.923, 9.616, -3.4], [-5.77, 7.693, -2.04], [-5.77, 11.539, -2.04], [1.923, 7.693, -2.04], [-1.923, 3.846, -2.04], [-1.923, 7.693, -2.04], [-1.923, 11.539, -2.04], [0.0, 11.539, -0.68], [-3.846, 7.693, -0.68], [-3.846, 11.539, -0.68], [3.846, 7.693, -0.68], [0.0, 3.846, -0.68], [0.0, 7.693, -0.68], [-3.846, 5.77, 0.68], [-3.846, 9.616, 0.68], [-3.846, 13.462, 0.68], [0.0, 1.923, 0.68], [0.0, 5.77, 0.68], [0.0, 9.616, 0.68], [1.923, 9.616, 2.04], [-1.923, 5.77, 2.04], [-1.923, 9.616, 2.04], [-1.923, 13.462, 2.04], [-5.77, 9.616, 2.04], [1.923, 5.77, 2.04], [-1.923, 3.846, 3.4], [-1.923, 7.693, 3.4], [-1.923, 11.539, 3.4], [-5.77, 7.693, 3.4], [-5.77, 11.539, 3.4], [1.923, 7.693, 3.4], [3.846, 7.693, 4.76], [0.0, 3.846, 4.76], [0.0, 7.693, 4.76], [0.0, 11.539, 4.76], [-3.846, 7.693, 4.76], [-3.846, 11.539, 4.76], [-0.034, 1.897, 6.076], [-0.028, 5.779, 6.079], [0.008, 9.632, 6.083], [-3.803, 5.761, 6.118], [-3.829, 9.653, 6.178], [-3.861, 13.431, 6.184], [1.907, 9.623, 7.439], [-5.854, 9.589, 7.483], [-1.885, 5.728, 7.514], [-1.832, 13.346, 7.51], [1.802, 5.791, 7.523], [-1.819, 9.732, 7.538], [-3.915, 11.563, 8.758], [0.949, 3.812, 8.725], [-5.845, 7.607, 8.741], [-1.831, 7.745, 8.769], [-1.41, 3.762, 8.814], [1.758, 7.763, 8.841], [-1.054, 11.561, 8.97], [-3.851, 7.77, 10.008], [3.699, 7.544, 10.2], [-0.043, 7.793, 10.381], [-5.929, 9.603, 10.775], [-2.034, 5.646, 10.88], [1.672, 5.58, 10.937], [-1.979, 13.434, 11.151], [-1.943, 9.748, 11.225], [-1.874, 2.136, 11.367], [-4.09, 11.464, 11.893], [-0.102, 11.61, 12.319], [-3.849, 7.698, 12.456], [3.611, 7.667, 12.836], [-0.153, 4.458, 13.075], [0.195, 7.45, 13.536], [-5.156, 13.053, 13.768], [-5.759, 10.061, 14.003], [-5.651, 7.054, 14.031], [0.161, 10.266, 14.346], [-1.081, 2.08, 14.433], [-2.54, 8.671, 14.275], [-2.435, 11.815, 14.238], [-2.785, 5.492, 14.323], [-2.287, 3.092, 17.064], [0.907, 7.978, 16.423], [-4.526, 8.178, 16.645], [-4.744, 5.2, 16.559], [0.534, 5.001, 16.065], [0.605, 2.155, 16.779], [-1.6, 9.791, 16.748], [-1.648, 6.933, 16.564], [-4.016, 14.697, 16.015], [-4.54, 11.359, 16.48], [-2.986, 5.894, 19.007], [-0.351, 10.743, 19.348], [-5.606, 10.528, 19.406], [-5.748, 7.284, 19.039], [-0.054, 7.834, 19.152], [-0.356, 4.369, 18.886], [-2.738, 12.275, 18.675], [-3.032, 8.872, 19.257], [-0.623, 0.818, 19.293], [2.156, 5.723, 18.641]]}, "structure_relaxed_in_r2scan": {"lattice_angstrom": [[3.846, 7.693, 0.0], [-7.693, 7.693, 0.0], [0.522, -1.895, 36.38]], "species": ["Y", "Zn", "Y", "Zn", "Zn", "Y", "Y", "Y", "Zn", "Zn", "Zn", "Zn", "Zn", "Zn", "Si", "Zn", "Si", "Y", "Y", "Y", "Y", "Y", "Y", "Si", "Si", "Si", "Si", "Si", "Si", "Si", "Si", "Si", "Si", "Si", "Si", "Si", "Si", "Si", "Si", "Si", "Si", "Si", "Si", "Si", "Si", "Si", "Si", "Si", "Si", "Si", "Si", "Si", "Si", "Si", "Si", "Si", "Si", "Si", "Si", "Si", "Si", "Si", "Si", "Si", "Si", "Si", "Si", "Si", "Si", "Si", "Si", "Si", "Si", "Si", "Si", "Si", "Si", "Si", "Si", "Si", "Si", "Si", "Si", "Si", "Si", "Si", "Si", "Si", "Si", "Si", "Si", "Si", "Si", "Si", "Si", "Si", "Si", "Si", "Si", "Si", "Si", "Si", "Si", "Si", "Si", "Si", "Y", "Si", "Si", "Si", "Si", "Si", "Si", "Si", "Zn", "Si", "Y", "Y", "Y", "Y", "Y", "Y", "Si", "Si", "Zn", "Zn", "Si", "Y", "Zn", "Y", "Zn", "Zn", "Zn", "Zn", "Y", "Y", "Y", "Zn", "Y", "Zn", "Y", "Zn", "Y", "Zn", "Y", "Zn", "Y", "Zn", "Y", "Zn", "Y", "Zn", "Y", "Zn", "Y", "Zn"], "cartesian_positions_angstrom": [[-2.554, 5.247, -15.023], [-2.306, 9.107, -14.923], [0.161, 7.503, -14.938], [1.72, 9.972, -14.11], [-5.291, 6.851, -15.304], [3.528, 7.752, -14.792], [-5.377, 9.858, -14.709], [-2.596, 11.973, -14.604], [-0.067, 3.848, -14.287], [2.096, 5.313, -14.016], [-3.664, 7.532, -13.663], [-0.559, 10.161, -13.1], [-3.612, 13.508, -12.481], [-0.187, 5.783, -12.693], [-3.373, 9.802, -12.665], [-4.47, 5.36, -12.648], [0.038, 1.966, -12.585], [-2.058, 3.809, -11.389], [1.854, 7.748, -11.577], [-5.706, 11.493, -11.33], [-5.685, 7.873, -11.387], [-1.925, 7.722, -11.256], [-2.07, 11.442, -10.701], [0.007, 9.558, -10.178], [-3.888, 13.595, -10.132], [-0.009, 5.712, -10.277], [-3.909, 5.889, -10.218], [-0.023, 1.954, -10.196], [-5.648, 9.648, -8.986], [1.905, 9.597, -8.846], [1.863, 5.798, -8.813], [-1.93, 5.74, -8.845], [-1.949, 9.489, -8.797], [-5.773, 5.837, -8.737], [-5.773, 11.509, -7.527], [-5.763, 7.801, -7.486], [-1.924, 11.484, -7.486], [1.916, 7.702, -7.448], [-1.918, 3.822, -7.482], [-1.904, 7.634, -7.431], [3.856, 7.702, -6.119], [0.012, 3.844, -6.134], [0.009, 7.687, -6.09], [-0.002, 11.539, -6.13], [-3.849, 7.695, -6.116], [-3.855, 11.534, -6.142], [0.0, 1.923, -4.76], [0.0, 5.77, -4.76], [0.0, 9.616, -4.76], [-3.846, 5.77, -4.76], [-3.846, 9.616, -4.76], [-3.846, 13.462, -4.76], [-1.923, 13.462, -3.4], [-5.77, 9.616, -3.4], [1.923, 5.77, -3.4], [1.923, 9.616, -3.4], [-1.923, 5.77, -3.4], [-1.923, 9.616, -3.4], [-5.77, 7.693, -2.04], [-5.77, 11.539, -2.04], [1.923, 7.693, -2.04], [-1.923, 3.846, -2.04], [-1.923, 7.693, -2.04], [-1.923, 11.539, -2.04], [0.0, 11.539, -0.68], [-3.846, 7.693, -0.68], [-3.846, 11.539, -0.68], [3.846, 7.693, -0.68], [0.0, 3.846, -0.68], [0.0, 7.693, -0.68], [-3.846, 5.77, 0.68], [-3.846, 9.616, 0.68], [-3.846, 13.462, 0.68], [0.0, 1.923, 0.68], [0.0, 5.77, 0.68], [0.0, 9.616, 0.68], [1.923, 9.616, 2.04], [-1.923, 5.77, 2.04], [-1.923, 9.616, 2.04], [-1.923, 13.462, 2.04], [-5.77, 9.616, 2.04], [1.923, 5.77, 2.04], [-1.923, 3.846, 3.4], [-1.923, 7.693, 3.4], [-1.923, 11.539, 3.4], [-5.77, 7.693, 3.4], [-5.77, 11.539, 3.4], [1.923, 7.693, 3.4], [3.846, 7.693, 4.76], [0.0, 3.846, 4.76], [0.0, 7.693, 4.76], [0.0, 11.539, 4.76], [-3.846, 7.693, 4.76], [-3.846, 11.539, 4.76], [-0.024, 1.896, 6.082], [-0.025, 5.782, 6.081], [0.017, 9.632, 6.092], [-3.807, 5.767, 6.114], [-3.822, 9.635, 6.167], [-3.861, 13.447, 6.168], [1.92, 9.62, 7.447], [-5.84, 9.577, 7.473], [-1.887, 5.732, 7.499], [-1.845, 13.356, 7.489], [1.806, 5.812, 7.512], [-1.814, 9.735, 7.539], [-3.906, 11.569, 8.743], [0.961, 3.824, 8.65], [-5.868, 7.595, 8.746], [-1.858, 7.743, 8.781], [-1.397, 3.774, 8.793], [1.763, 7.759, 8.837], [-1.058, 11.591, 8.914], [-3.871, 7.787, 10.04], [3.681, 7.524, 10.204], [-0.036, 7.79, 10.366], [-5.927, 9.602, 10.746], [-2.063, 5.664, 10.871], [1.622, 5.554, 10.929], [-1.979, 13.435, 11.173], [-1.926, 9.785, 11.18], [-1.85, 2.171, 11.398], [-4.111, 11.452, 11.896], [-0.097, 11.595, 12.364], [-3.843, 7.687, 12.478], [3.577, 7.656, 12.833], [-0.177, 4.49, 13.069], [0.215, 7.486, 13.517], [-5.13, 13.045, 13.742], [-5.839, 10.074, 13.994], [-5.672, 7.078, 14.039], [0.146, 10.288, 14.395], [-1.153, 1.995, 14.481], [-2.495, 8.666, 14.292], [-2.455, 11.791, 14.242], [-2.766, 5.477, 14.346], [-2.278, 3.102, 17.096], [0.95, 7.976, 16.398], [-4.509, 8.202, 16.625], [-4.772, 5.211, 16.621], [0.587, 4.988, 16.031], [0.587, 2.12, 16.779], [-1.614, 9.815, 16.764], [-1.605, 6.952, 16.525], [-3.97, 14.653, 16.06], [-4.522, 11.314, 16.506], [-2.947, 5.944, 18.995], [-0.287, 10.788, 19.342], [-5.62, 10.501, 19.378], [-5.771, 7.238, 18.997], [-0.073, 7.863, 19.122], [-0.331, 4.417, 18.878], [-2.773, 12.216, 18.741], [-3.049, 8.905, 19.249], [-0.641, 0.781, 19.323], [2.133, 5.738, 18.645]]}}, {"contact_face": "(100)", "contact_strains_percent": [-3.5, -3.5], "area_angstrom2": 59.2, "formula": "Si68Y21Zn14", "electron_barrier_eV": 0.16, "hole_barrier_eV": 0.96, "interface_energy_J_per_m2": -0.31, "rough_electron_barriers_at_the_semiconductors_upper_and_lower_faces_from_the_field_in_its_middle_eV": [0.38, -0.05], "depth_of_the_deepest_atom_whose_bonding_differs_from_the_bulks_angstrom": 4.2, "k_mesh": [4, 4, 1], "largest_force_eV_per_angstrom": 0.087, "relaxation_settled": true, "thickest_mixed_layer_angstrom": 2.8, "contact_atoms": 35, "contact_atoms_over_3.6_angstrom_from_the_semiconductors": 12, "structure_from_the_learned_potential": {"lattice_angstrom": [[7.693, 0.0, 0.0], [0.0, 7.693, 0.0], [-1.747, -0.983, 36.133]], "species": ["Si", "Zn", "Zn", "Zn", "Zn", "Y", "Y", "Y", "Y", "Si", "Si", "Si", "Si", "Si", "Si", "Si", "Si", "Si", "Si", "Si", "Si", "Si", "Si", "Si", "Si", "Si", "Si", "Si", "Si", "Si", "Si", "Si", "Si", "Si", "Si", "Si", "Si", "Si", "Si", "Si", "Si", "Si", "Si", "Si", "Si", "Si", "Si", "Si", "Si", "Si", "Si", "Si", "Si", "Si", "Si", "Si", "Si", "Si", "Si", "Si", "Si", "Si", "Si", "Si", "Si", "Si", "Si", "Si", "Si", "Y", "Y", "Si", "Si", "Si", "Si", "Si", "Si", "Si", "Y", "Y", "Y", "Y", "Y", "Zn", "Zn", "Zn", "Zn", "Zn", "Y", "Y", "Y", "Y", "Y", "Zn", "Zn", "Zn", "Zn", "Zn", "Y", "Y", "Y", "Y", "Y"], "cartesian_positions_angstrom": [[5.659, 3.854, -15.067], [3.086, 2.001, -14.97], [0.081, 0.227, -14.185], [3.984, 7.403, -14.388], [3.534, 4.027, -13.833], [5.824, 5.694, -12.849], [5.733, 1.958, -12.882], [1.852, 5.872, -12.582], [1.936, 1.881, -12.307], [3.933, 7.652, -11.688], [7.572, 7.719, -11.592], [7.651, 3.836, -11.678], [3.93, 3.877, -11.483], [7.638, 5.753, -10.214], [3.902, 5.823, -10.176], [3.933, 1.871, -10.189], [7.617, 1.957, -10.186], [1.928, 1.91, -8.898], [1.914, 5.785, -8.894], [5.781, 5.782, -8.785], [5.775, 1.928, -8.759], [1.929, 3.851, -7.536], [1.918, 7.691, -7.512], [5.766, 3.862, -7.44], [5.782, 7.691, -7.434], [3.826, 3.848, -6.122], [3.833, 0.0, -6.122], [0.021, 3.847, -6.128], [0.02, 0.001, -6.111], [3.846, 5.77, -4.76], [3.846, 1.923, -4.76], [0.0, 5.77, -4.76], [0.0, 1.923, -4.76], [5.77, 1.923, -3.4], [5.77, 5.77, -3.4], [1.923, 1.923, -3.4], [1.923, 5.77, -3.4], [5.77, 3.846, -2.04], [5.77, 7.693, -2.04], [1.923, 3.846, -2.04], [1.923, 7.693, -2.04], [0.0, 0.0, -0.68], [0.0, 3.846, -0.68], [3.846, 0.0, -0.68], [3.846, 3.846, -0.68], [0.0, 1.923, 0.68], [0.0, 5.77, 0.68], [3.846, 1.923, 0.68], [3.846, 5.77, 0.68], [1.923, 5.77, 2.04], [1.923, 1.923, 2.04], [5.77, 5.77, 2.04], [5.77, 1.923, 2.04], [1.923, 7.693, 3.4], [1.923, 3.846, 3.4], [5.77, 7.693, 3.4], [5.77, 3.846, 3.4], [3.846, 3.846, 4.76], [3.846, 0.0, 4.76], [0.0, 3.846, 4.76], [0.0, 0.0, 4.76], [3.754, 5.761, 6.068], [3.901, 1.948, 6.184], [7.753, 5.739, 6.122], [7.691, 1.938, 6.118], [5.7, 5.919, 7.304], [1.912, 1.904, 7.496], [5.852, 2.104, 7.632], [1.969, 5.629, 7.627], [7.786, 7.552, 8.546], [3.886, 0.045, 8.758], [5.513, 4.246, 8.869], [1.692, 3.686, 9.019], [7.374, 5.179, 10.252], [3.659, 2.924, 10.165], [2.411, 6.49, 11.035], [1.72, 1.102, 10.7], [5.887, 7.246, 10.728], [6.648, 2.291, 10.484], [4.857, 4.955, 12.0], [1.544, 3.833, 12.144], [3.99, 0.977, 12.427], [0.191, 7.222, 12.616], [2.807, 6.111, 14.091], [7.08, 4.784, 14.21], [1.446, 1.594, 14.17], [3.825, 3.297, 14.257], [5.507, 7.113, 14.301], [6.419, 2.145, 15.299], [3.377, 0.749, 16.096], [0.321, 6.88, 16.1], [4.904, 5.255, 16.293], [1.674, 3.823, 16.067], [0.668, 1.54, 18.0], [5.878, 8.106, 17.854], [2.557, 6.074, 17.83], [6.982, 3.948, 18.007], [4.555, 2.814, 17.964], [6.552, 2.289, 20.736], [3.51, 0.508, 19.537], [0.122, 6.705, 19.599], [4.883, 5.24, 19.758], [1.767, 3.846, 19.562]]}, "structure_relaxed_in_r2scan": {"lattice_angstrom": [[7.693, 0.0, 0.0], [0.0, 7.693, 0.0], [-1.803, -0.887, 36.22]], "species": ["Si", "Zn", "Zn", "Zn", "Zn", "Y", "Y", "Y", "Y", "Si", "Si", "Si", "Si", "Si", "Si", "Si", "Si", "Si", "Si", "Si", "Si", "Si", "Si", "Si", "Si", "Si", "Si", "Si", "Si", "Si", "Si", "Si", "Si", "Si", "Si", "Si", "Si", "Si", "Si", "Si", "Si", "Si", "Si", "Si", "Si", "Si", "Si", "Si", "Si", "Si", "Si", "Si", "Si", "Si", "Si", "Si", "Si", "Si", "Si", "Si", "Si", "Si", "Si", "Si", "Si", "Si", "Si", "Si", "Si", "Y", "Y", "Si", "Si", "Si", "Si", "Si", "Si", "Si", "Y", "Y", "Y", "Y", "Y", "Zn", "Zn", "Zn", "Zn", "Zn", "Y", "Y", "Y", "Y", "Y", "Zn", "Zn", "Zn", "Zn", "Zn", "Y", "Y", "Y", "Y", "Y"], "cartesian_positions_angstrom": [[5.697, 3.806, -15.092], [3.08, 1.925, -14.958], [0.096, 0.233, -14.218], [4.042, 7.382, -14.42], [3.549, 4.001, -13.891], [5.815, 5.675, -12.857], [5.734, 1.967, -12.889], [1.835, 5.837, -12.664], [1.911, 1.909, -12.342], [3.91, 7.643, -11.74], [7.579, 7.709, -11.683], [7.63, 3.846, -11.624], [3.902, 3.868, -11.531], [7.638, 5.776, -10.225], [3.888, 5.823, -10.213], [3.913, 1.86, -10.222], [7.621, 1.922, -10.204], [1.921, 1.9, -8.902], [1.916, 5.788, -8.899], [5.768, 5.792, -8.811], [5.761, 1.92, -8.795], [1.927, 3.846, -7.546], [1.919, 7.69, -7.512], [5.762, 3.862, -7.467], [5.772, 7.693, -7.444], [3.827, 3.849, -6.13], [3.831, 0.0, -6.12], [0.015, 3.845, -6.138], [0.014, 0.002, -6.116], [3.846, 5.77, -4.76], [3.846, 1.923, -4.76], [0.0, 5.77, -4.76], [0.0, 1.923, -4.76], [5.77, 1.923, -3.4], [5.77, 5.77, -3.4], [1.923, 1.923, -3.4], [1.923, 5.77, -3.4], [5.77, 3.846, -2.04], [5.77, 7.693, -2.04], [1.923, 3.846, -2.04], [1.923, 7.693, -2.04], [0.0, 0.0, -0.68], [0.0, 3.846, -0.68], [3.846, 0.0, -0.68], [3.846, 3.846, -0.68], [0.0, 1.923, 0.68], [0.0, 5.77, 0.68], [3.846, 1.923, 0.68], [3.846, 5.77, 0.68], [1.923, 5.77, 2.04], [1.923, 1.923, 2.04], [5.77, 5.77, 2.04], [5.77, 1.923, 2.04], [1.923, 7.693, 3.4], [1.923, 3.846, 3.4], [5.77, 7.693, 3.4], [5.77, 3.846, 3.4], [3.846, 3.846, 4.76], [3.846, 0.0, 4.76], [0.0, 3.846, 4.76], [0.0, 0.0, 4.76], [3.8, 5.756, 6.072], [3.885, 1.962, 6.197], [7.768, 5.737, 6.12], [7.697, 1.939, 6.132], [5.736, 5.935, 7.339], [1.897, 1.913, 7.539], [5.853, 2.111, 7.666], [2.002, 5.652, 7.613], [7.801, 7.52, 8.602], [3.882, 0.062, 8.733], [5.499, 4.284, 8.928], [1.747, 3.733, 9.007], [7.336, 5.127, 10.303], [3.641, 2.832, 10.164], [2.481, 6.512, 11.035], [1.702, 1.128, 10.723], [5.837, 7.19, 10.747], [6.589, 2.21, 10.497], [4.836, 4.9, 11.973], [1.527, 3.832, 12.12], [3.944, 0.992, 12.444], [0.205, 7.177, 12.566], [2.837, 6.069, 14.065], [7.036, 4.746, 14.238], [1.361, 1.631, 14.156], [3.874, 3.29, 14.292], [5.54, 7.113, 14.244], [6.414, 2.122, 15.424], [3.351, 0.775, 16.057], [0.353, 6.868, 16.084], [4.884, 5.303, 16.298], [1.66, 3.818, 16.103], [0.632, 1.541, 17.99], [5.818, 8.024, 17.882], [2.534, 6.094, 17.838], [6.948, 3.988, 18.026], [4.487, 2.861, 17.917], [6.495, 2.212, 20.488], [3.434, 0.558, 19.577], [0.124, 6.688, 19.614], [4.847, 5.298, 19.808], [1.75, 3.855, 19.57]]}}], "notes_on_the_results": {"notes": ["at electron barriers under 0.11 eV the Fermi level is inside r²SCAN's own conduction band, whose electrons may hold the barrier up", "in all of its cells the two crystals have mixed, so the interface isn't abrupt: the barrier there is that of the mixed layer found, and not of the contact's own crystal and face, and the interface energy includes the heat of that reaction, as far as this thin cell and short search let it go", "the search could add or remove atoms at the chemical potentials given, as if from a reservoir, and the interface energy includes what that gained; had the two crystals been their only source, with pure elements left over, the same cells would give −0.02 J/m², or less if those elements reacted in turn"]}, "run_times": ["structure search with the learned potential PET-MAD, 2 runs (103 to 156 atoms): 484 to 782 s each on 16 vCPUs (AMD EPYC).", "r²SCAN relaxation in our DFT code, 2 runs (103 to 156 atoms): 83 to 97 s each on 16 vCPUs (AMD EPYC).", "r²SCAN single point in our DFT code (156 atoms): 1,465 s on 16 vCPUs (Intel Xeon).", "r²SCAN single point in our DFT code (103 atoms): 53 s on 16 vCPUs (AMD EPYC)."]}